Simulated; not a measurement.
{"formula": "V3AuC", "space_group": "Pm-3m", "property": "relaxed structure and formation energy", "method": {"name": "r²SCAN", "program": "our DFT code", "known_error": "On magnetic metals in our tests, it missed measured formation enthalpies by 0.08 eV per atom and volumes by 2% on average. Its competing phases and elements may have used any of our builds. Put on one zero, their energies agreed within 0.13 meV per atom in nine of ten, but about one magnetic run in fifty ended in another state."}, "notes": ["A learned potential took the relaxation's first steps, and DFT finished it. No distortion of lower symmetry was looked for, except any that an order of spins or orbitals brings, so the crystal may be unstable against one.", "The values with spin–orbit coupling rest on a further run, with no atom moved and the spins started along c. All the others leave it out. In our tests on six compounds, our DFT code and VASP differed by 0.01 eV per atom on average in the coupling's effect on the formation energy.", "The hull is built from a list of measured and predicted phases of these elements, in the same method. Most of those were relaxed by a learned potential and then loosely by DFT, which in a few left the potential's cell as it was.", "In our tests the cohesive energies of 22 transition metals missed by 0.4 eV per atom on average, and a compound carries its elements' errors in proportion.", "The states at the Fermi level are averaged over about 0.1 eV.", "The formation energy is relative to bcc V, fcc Au and graphite.", "Our list of phases has no other structure of this formula, so none was compared.", "r²SCAN can give a metal moments that are too large, or that the real one lacks, and can choose the wrong order."], "caution": "Some of these results are doubtful; see the notes after them.", "structure": {"cell": {"a": 4.013}, "sites": [["V", "3c", 0, 0.5, 0.5], ["Au", "1a", 0, 0, 0], ["C", "1b", 0.5, 0.5, 0.5]], "relaxed_in": "r²SCAN", "before_relaxation": {"source": "a calculated one from the Alexandria database", "space_group": "Pm-3m", "cell": {"a": 4.008}, "sites": [["V", "3c", 0, 0.5, 0.5], ["Au", "1a", 0, 0, 0], ["C", "1b", 0.5, 0.5, 0.5]]}}, "values": {"formation_energy_eV_per_atom": -0.38, "energy_above_hull_meV_per_atom": 23, "cohesive_energy_eV_per_atom": 5.39, "band_gap_eV": 0.0, "states_at_fermi_level_per_eV_per_atom": 0.31, "unenhanced_sommerfeld_coefficient_mJ_per_K2_per_mol_of_atoms": 0.74, "density_g_per_cm3": 9.3, "volume_Å3_per_atom": 12.93, "magnetic_order": "antiferromagnetic", "kind_of_order_is_decided_in_this_method": true, "net_moment_μB_per_formula_unit": 0.0, "formation_energy_with_spin_orbit_eV_per_atom": -0.399, "band_gap_with_spin_orbit_eV": 0.0, "states_at_fermi_level_with_spin_orbit_per_eV_per_atom": 0.32, "dimensions_of_bonding": 3, "is_polar": false, "nearest_neighbours_Å": {"V–C": 2.01, "V–Au": 2.84}, "neighbours": {"V": "2 C at 2.01 Å (180° apart), 8 V at 2.84 Å and 4 Au at 2.84 Å", "Au": "12 V at 2.84 Å [cuboctahedron]", "C": "6 V at 2.01 Å [CV₆ octahedron]"}, "lowest_mixture_of_other_formulas": [{"formula": "V2C", "space_group": "Pnma", "share_of_atoms": 0.6, "formation_energy_eV_per_atom": -0.572, "structure_is_by_analogy": true}, {"formula": "VAu2", "space_group": "Immm", "share_of_atoms": 0.24, "formation_energy_eV_per_atom": -0.168, "structure_is_from": "the Materials Project"}, {"formula": "V3Au", "space_group": "Pm-3n", "share_of_atoms": 0.16, "formation_energy_eV_per_atom": -0.121, "structure_is_from": "the Materials Project"}], "energy_above_that_mixture_meV_per_atom": 23}, "notes_on_the_results": {"notes": ["The V₂C in the mixture lies 9 meV per atom below a measured form, which is in space group Pbcn (COD 1533881).", "In its magnetic order, a distortion shifts atoms by up to 0.01 Å, which is averaged out in the structure that is given."]}, "run_times": {"relaxation_and_ground_state": ["The learned potential PET-OMat, first guess at the structure, which DFT may not use (5 atoms): 12 s on 4 vCPUs (AMD EPYC).", "Our DFT code, r²SCAN single point, 10 runs: from 6 s (5 atoms, 128 k-points, spin-polarised) to 28 s (10 atoms, 432 k-points, spin-polarised, light settings) on 4 vCPUs (AMD EPYC), summing to 2.5 min.", "Our DFT code, r²SCAN single point, 2 runs (10 atoms, 864 k-points, spin-polarised): 12 to 17 s each on 16 vCPUs (AMD EPYC).", "Our DFT code, r²SCAN relaxation (5 atoms, 686 k-points, spin-polarised, 5 steps): 16 s on 4 vCPUs (AMD EPYC).", "Our DFT code, r²SCAN relaxation, 2 runs (10 atoms, spin-polarised): 10 s (294 k-points, 4 steps) and 15 s (7×7×7 k-mesh, 5 steps) on 16 vCPUs (AMD EPYC).", "Our DFT code, r²SCAN single point with band energies (10 atoms, 864 k-points, bands at 160 k-points, spin-polarised): 33 s on 16 vCPUs (AMD EPYC).", "Our DFT code, r²SCAN single point with density of states (10 atoms, 144 k-points, 1,152-point k-mesh for the density of states, spin-polarised): 18 s on 16 vCPUs (AMD EPYC).", "Our DFT code, r²SCAN+SOC single point with density of states (10 atoms, 144 k-points, 1,152-point k-mesh for the density of states): 27 s on 16 vCPUs (AMD EPYC).", "Together these used 47 vCPU-minutes."]}}